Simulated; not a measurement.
{"formula": "CsVP2O7", "space_group": "P2_1/c", "property": "relaxed structure and formation energy", "method": {"name": "r²SCAN+U (U = 1 eV on V)", "program": "dft", "known_error": "On oxides and halides with a U in our tests, it missed measured formation enthalpies by 0.03 eV per atom and volumes by 1% on average. Its competing phases and elements may have used any of our builds. Put on one zero, their energies agreed within 0.13 meV per atom in nine of ten, but about one magnetic run in fifty ended in another state."}, "notes": ["A learned potential took the relaxation's first steps, and DFT finished it. No distortion of lower symmetry was looked for, except any that an order of spins or orbitals brings, so the crystal may be unstable against one.", "The hull is built from a list of measured and predicted phases of these elements, in the same method. Most of those were relaxed by a learned potential and then loosely by DFT, which in a few left the potential's cell as it was.", "The energies of the metals with a U, and of O₂, F₂ and Cl₂, each have a shift that is fitted to measured formation enthalpies.", "A label such as P1 counts that element's sites, in the structure's order.", "The formation energy is relative to bcc Cs, V's fitted energy, black P (measured enthalpies usually start from red P or else from white P, which lies higher) and O₂'s fitted energy.", "Our list of phases has no other structure of this formula, so none was compared.", "In our tests on oxides, the gap in r²SCAN with a U missed measured ones by 0.5 eV on average, and was about as often too wide as too narrow.", "r²SCAN+U can choose the wrong magnetic order, or give one to a crystal that really has none."], "caution": "Some of these results are doubtful; see the notes after them.", "values": {"formation_energy_eV_per_atom": -2.602, "energy_above_hull_meV_per_atom": 0, "band_gap_eV": 1.48, "gap_is_direct": true, "least_direct_gap_eV": 1.48, "density_g_per_cm3": 3.78, "volume_Å3_per_atom": 14.27, "magnetic_order": "ferromagnetic", "kind_of_order_is_decided_in_this_method": false, "net_moment_μB_per_formula_unit": 2.0, "dimensions_of_bonding": 3, "is_polar": false, "nearest_neighbours_Å": {"P–O": 1.51, "V–O": 1.96, "Cs–O": 2.98}, "neighbours": {"Cs": "10 O at 2.98 to 3.40 Å [1 more O at 3.86 Å]", "V": "6 O at 1.96 to 2.11 Å [VO₆ octahedron, angles 85 to 96°]", "P1 and P2": "4 O at 1.51 to 1.63 Å", "O1, O2 and O6": "1 P at 1.51 to 1.53 Å, 1 V at 1.97 to 2.11 Å (P–O–V 137 to 146°) and 2 Cs at 3.01 to 3.28 Å", "O3 and O5": "1 P at 1.51 Å, 1 V at 1.96 to 2.01 Å (P–O–V 162 to 165°) and 1 Cs at 3.23 to 3.40 Å", "O4": "2 P at 1.61 and 1.63 Å (126° apart) and 1 Cs at 3.31 Å", "O7": "1 P at 1.52 Å, 1 V at 2.05 Å (P–O–V 129°) and 1 Cs at 2.98 Å"}, "shortest_distances_of_other_pairs_Å": {"Cs–P": 3.62, "Cs–V": 3.92}, "lowest_mixture_of_other_formulas": [{"formula": "VPO4", "space_group": "Cmcm", "share_of_atoms": 0.545, "formation_energy_eV_per_atom": -2.574, "structure_is_from": "the Materials Project"}, {"formula": "CsPO3", "space_group": "P2_1/c", "share_of_atoms": 0.455, "formation_energy_eV_per_atom": -2.541, "structure_is_from": "the Materials Project"}], "energy_above_that_mixture_meV_per_atom": -43}, "measured": ["Measured at an unlisted temperature: a = 7.701 Å, b = 9.997 Å, c = 8.341 Å and β = 104.82° (Acta Crystallographica C 45, 1210, 1989; COD 2020344). The relaxed volume is 1.1% larger. In the measured cell, the relaxed fractional coordinates put every atom within 0.05 Å of its measured place.", "Measured: volume 14.11 Å³/atom (diffraction)."], "structure": {"cell": {"a": 7.734, "b": 10.044, "c": 8.362, "beta": 104.84}, "sites": [["Cs", "4e", 0.1944, 0.202, 0.0403], ["V", "4e", 0.2409, 0.6012, 0.2589], ["P", "4e", 0.1345, 0.5949, 0.8337], ["P", "4e", 0.428, 0.6273, 0.6832], ["O", "4e", 0.0078, 0.004, 0.7672], ["O", "4e", 0.0986, 0.7384, 0.7716], ["O", "4e", 0.1575, 0.5847, 0.0177], ["O", "4e", 0.3218, 0.5497, 0.7998], ["O", "4e", 0.3219, 0.6005, 0.5074], ["O", "4e", 0.3861, 0.0661, 0.7726], ["O", "4e", 0.4402, 0.7272, 0.233]], "relaxed_in": "r²SCAN+U (U = 1 eV on V)", "before_relaxation": {"source": "a measured one from the Crystallography Open Database", "space_group": "P2_1/c", "cell": {"a": 7.701, "b": 9.997, "c": 8.341, "beta": 104.82}, "sites": [["Cs", "4e", 0.1979, 0.2051, 0.039], ["V", "4e", 0.2405, 0.6012, 0.2587], ["P", "4e", 0.1316, 0.5943, 0.833], ["P", "4e", 0.4257, 0.627, 0.6822], ["O", "4e", 0.0118, 0.0031, 0.7664], ["O", "4e", 0.0948, 0.7372, 0.7704], ["O", "4e", 0.1577, 0.5837, 0.0159], ["O", "4e", 0.3183, 0.5487, 0.7967], ["O", "4e", 0.3223, 0.6026, 0.5069], ["O", "4e", 0.3881, 0.066, 0.772], ["O", "4e", 0.4361, 0.7275, 0.2327]]}}, "notes_on_the_results": {"notes": ["Through its 6 O, V shares corners with 6 P. Through its 4 O, each P shares corners with 3 V and 1 P (P–O–P 126°). That count leaves out Cs.", "The relaxed crystal is itself among the listed phases, one from the Materials Project, and the Materials Project or the COD lists a sample in its space group.", "The magnetic order is undecided, since the lowest states are too close to rank with confidence.", "The gap depends on the order: in r²SCAN+U and on the same k-points, another state, with opposed spins and no net moment, has a gap that is 0.07 eV wider.", "Occupations of the d shells' natural orbitals, out of 1 for each spin, with U = 1 eV on V: V, majority 0.99 × 2, 0.23, 0.19, 0.14 and minority 0.19, 0.17, 0.10, 0.07, 0.06.", "The electrons with a U may settle in several states, and this is the lowest that a search found in this cell.", "The band gap is direct, at Γ. Both edges of the gap belong to the majority spin. The valence bands are as high at a point near k = (0.13, 0, −0.3), to within 0.01 eV. Here k is in the reciprocal axes of the conventional cell."]}, "run_times": {"relaxation_and_ground_state": ["The learned potential PET-OMat, first guess at the structure, which DFT may not use (44 atoms): 10 s on 4 vCPUs (Intel Xeon).", "r²SCAN+U single point, 26 runs (spin-polarised): from 10 s (44 atoms, 8 k-points, light settings) to 4.0 min (44 atoms, 64 k-points) on 16 vCPUs (AMD EPYC), summing to 26 min.", "r²SCAN+U single point (44 atoms, 16 k-points, light settings): 32 s on 4 vCPUs (AMD EPYC).", "r²SCAN+U search for the lowest filling of the orbitals, 2 runs (44 atoms, 4 k-points, spin-polarised, light settings): 1.8 to 9.8 min each on 4 vCPUs (AMD EPYC).", "r²SCAN+U relaxation (44 atoms, 16 k-points, spin-polarised, 11 steps): 82 s on 16 vCPUs (AMD EPYC).", "r²SCAN+U single point with band energies, 2 runs (44 atoms, 64 k-points, spin-polarised): 95 s (bands at 44 k-points) and 2.0 min (bands at 69 k-points) on 16 vCPUs (AMD EPYC).", "Together these used 9.0 vCPU-hours."]}}